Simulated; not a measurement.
{"formula": "Mn3Fe2", "space_group": "P4_132", "property": "orbital make-up of the electronic states", "method": {"name": "r²SCAN, with Löwdin's projections of the states", "program": "our DFT code", "known_error": "In our tests on 61 crystals, our DFT code and VASP agreed within 0.05 eV on a centre and 1 point on a share nine times in ten, but another choice of orbitals often changes a share by 10 to 60% of itself, and typically moves a centre by 0.1 eV, or by 0.3 for an early metal's d and 0.7 for a metal's p."}, "notes": ["Our DFT code projects the states on free atoms' orbitals, made orthogonal by Löwdin's method, and our own script averages over energy, so counts and shares are approximate.", "A shell's centre is the mean energy of the middle 80% of its filled states, over all its element's atoms, and its marks are the means around their 10% and 90% points. Its count includes its share of the bonds, so a formally empty shell has one too.", "Energies are from the Fermi level, and states are counted down to −12 eV. A shell may have gaps between its marks, so its centre is a mean and needn't be a level. Weight in a distant band can pull a mark far out, and the centre too.", "Densities of states are of both spins, and are converged to about 5%, except beside narrow peaks and in dips. Those at the Fermi level are averaged over about 0.1 eV, so beside a steep edge they take in its tail.", "The rest of the states lies in shells that aren't named, such as most elements' outer s, or in no orbital, as between the atoms. Most metals' empty p shells aren't projected on, so their neighbours' counts and shares take in part of that weight.", "The remaining notes are on the crystal's structure and ground state.", "r²SCAN puts the magnetic metals Cr, Fe and Co too low in energy beside many of their compounds, so one that has been made can seem unstable, most of all where that element is among its competing phases.", "A non-collinear magnetic order, of which none was calculated, may be lower.", "r²SCAN can give a metal moments that are too large, or that the real one lacks, and can choose the wrong order.", "r²SCAN's large moments on Mn made several metals' volumes over 5% too large in our tests."], "caution": "The crystal's structure or ground state is in some doubt; see the notes after the results.", "values": {"filled_shells": {"Mn 3d": {"electrons_per_atom": 5.6, "centre_eV": -2.95, "lower_mark_eV": -4.5, "upper_mark_eV": -1.0}, "Fe 3d": {"electrons_per_atom": 6.9, "centre_eV": -2.2, "lower_mark_eV": -4.3, "upper_mark_eV": -0.6}}, "states_at_the_fermi_level_per_eV_per_atom": 0.83, "mean_states_per_eV_per_atom_in_ranges_from_the_fermi_level": {"−1.5 to 0 eV": 1.24, "−0.3 to 0 eV": 0.69, "0 to 0.3 eV": 0.82, "0 to 1.5 eV": 0.93}, "shares_at_the_fermi_level_percent": {"Mn 3d": 41, "Fe 3d": 40, "the rest": 19}, "states_at_the_fermi_level_per_eV_per_atom_of_its_element": {"Mn 3d": 0.57, "Fe 3d": 0.82}}, "structure": {"cell": {"a": 6.403}, "sites": [["Mn", "12d", 0.125, 0.2012, 0.4512], ["Fe", "8c", 0.0636, 0.0636, 0.0636]], "relaxed_in": "r²SCAN", "starting_structure": "a guess, made by putting other elements into another crystal's structure, and relaxing or resizing it with learned potentials"}, "ground_state": {"method": "r²SCAN", "program": "our DFT code", "energy_above_hull_meV_per_atom": 106, "magnetic_order": "ferrimagnetic", "kind_of_order_is_decided_in_this_method": false}, "notes_on_the_results": {"notes": ["Within 1.5 eV of the Fermi level the density of states, per eV and atom and averaged over about 0.1 eV, is highest (1.71) at −1.35 eV. Within 1.5 eV of the Fermi level it is lowest (0.61) at +0.35 eV.", "The remaining notes are on the crystal's structure and ground state.", "The magnetic order is undecided, since the runs disagree on how the lowest states rank.", "In its magnetic order, a distortion strains the crystal by up to 1.6% and shifts atoms by up to 0.09 Å, which is averaged out in the structure that is given."]}, "run_times": {"this_property": ["Our DFT code, r²SCAN single point with density of states (20 atoms, 6×6×6 k-mesh, 1,100-point k-mesh for the density of states, spin-polarised): 4.8 min on 16 vCPUs (Intel Xeon)."]}}